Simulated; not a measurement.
{"series": "Cd in place of Al at the dislocations of AlSb", "what_changes": "the dislocation", "about": "These values are gathered from the members' own records, and the series may have further members that aren't given here. A pair of members is compared in the methods that have both. The methods disagree on it if two put it in opposite orders, each by more than any stated margin, and it's otherwise too close to tell if one is within that margin. Signs are counted likewise. A percentage is null where the mean size is within the margin. Agreement between methods doesn't show that they're right.", "quantities": [{"quantity": "the binding energy at the best place found, with the Fermi level at mid-gap unless a note says otherwise, in eV (positive for attraction)", "methods_and_checks": ["Plane-wave PAW DFT, on periodic arrays of dislocations 1 to 4 nm apart. r²SCAN relaxed the structures, and the other methods are single points. This kind of calculation missed its small check against measurements. In Si, r²SCAN binds neutral O 44% and neutral B 90% more strongly than measured, and neutral Au 53% more weakly, though measurements average over sites. A weaker check of sites, mostly against images of nitride alloys, passed with 9 of 10: in eight cases in GaN, AlN and diamond (four from one experiment) r²SCAN puts the solute on the observed side of the core, as its size alone would, and in GaN it picks the dislocation that gathers more Al, but not the one that gathers more Mg. Binding energies in other hosts, and the charge levels, are unchecked."], "members": [{"member": "30° Shockley partial (Al core)", "note": "Its charge is −1 at the core and −1 in the perfect crystal. Its record lists doubts."}, {"member": "30° Shockley partial (Sb core)", "note": "Its charge is −1 at the core and −1 in the perfect crystal. Its record lists doubts.", "r²SCAN": 0.43, "HSE06": 0.45, "dielectric-dependent r²SCAN hybrid": 0.45}, {"member": "90° Shockley partial (Al core; double period)", "note": "Its charge is −1 at the core and −1 in the perfect crystal. Its record lists doubts.", "r²SCAN": 0.07, "HSE06": 0.08, "dielectric-dependent r²SCAN hybrid": 0.07}, {"member": "90° Shockley partial (Sb core; double period)", "note": "Its charge is −1 at the core and −1 in the perfect crystal. Its Fermi level is 40% of the way up the gap. Its record lists doubts."}]}]}